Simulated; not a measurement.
{"formula": "CaPdF4", "space_group": "I4/mcm", "property": "surface energy and band edges", "of": {"face": "(0 0 1)", "termination": "half a plane of Pd, with 2 F at 1.43 Å beneath it as cut"}, "method": {"name": "r²SCAN on a slab, with HSE06 for the band edges that are marked so", "program": "dft", "known_error": "In our tests on ten faces, ionisation energies were on average 0.4 eV off in HSE06 and 0.8 in r²SCAN, and up to 1.1 and 1.7 too low (MgO), and seven faces' affinities 0.3 and 0.4 eV off on average, and up to 0.9 and 1.2; the surface energy is untested."}, "notes": ["The cut leaves half of one plane on each side, and a face that ends in a whole plane can have very different values.", "The cut breaks 13.1 Pd–F (1.99 Å) bonds per nm², for the two new faces together.", "The slab is bare and stoichiometric. A learned potential (PET-OMat) chose its cut and starting positions, from which r²SCAN relaxed it, with its middle held. A reconstruction may have been missed.", "The remaining notes are on the crystal's structure and ground state.", "In our tests on compounds of Rh, Ir, Pd, Pt or Au with oxygen or a halogen, the gap in r²SCAN was typically 30 to 50% narrower than HSE06's, which may itself be too wide."], "caution": "Some of these results are doubtful; see the notes after them.", "structure": {"cell": {"a": 5.529, "c": 10.53}, "sites": [["Ca", "4a", 0, 0, 0.25], ["Pd", "4d", 0, 0.5, 0], ["F", "16l", 0.1766, 0.6766, 0.136]], "relaxed_in": "r²SCAN", "starting_structure": "a calculated one from the Materials Project", "slab": {"atoms": 36, "thickness_A": 15.8, "surface_cell": {"a": 5.53, "b": 5.53, "gamma": 90.0}}}, "values": {"surface_energy_J_per_m2": 0.54, "ionisation_energy_eV": 6.95, "electron_affinity_eV": 5.47, "ionisation_energy_hse06_eV": 8.15, "electron_affinity_hse06_eV": 4.72, "gap_at_face_eV": 1.48, "tensile_surface_stress_averaged_over_directions_N_per_m": -1.0, "outer_atoms_move_out_from_slab_middle_A": {"Pd": -1.09}}, "ground_state": {"method": "r²SCAN", "program": "dft", "energy_above_hull_meV_per_atom": 8, "magnetic_order": "none"}, "notes_on_the_results": {"notes": ["Relaxing forms new Pd–F bonds of 1.97 Å in place of severed ones.", "It moves Pd atoms by up to 1.1 Å, so the values are of a face that has rearranged, and may no longer end as it was cut.", "The remaining notes are on the crystal's structure and ground state.", "Learned potentials relaxed some other structures of this formula and put them higher, and DFT didn't calculate them, so one may still be lower."]}, "run_times": {"this_property": ["The learned potential PET-OMat, first guess at the structure, which DFT may not use (12 atoms): 12 s on 4 vCPUs (Intel Xeon).", "The learned potential PET-OMat, screening and relaxations of candidate slabs, 3 runs (at most 128 atoms): from 93 s (1 face) to 8.9 min (12 faces) on 16 vCPUs, summing to 12 min.", "r²SCAN relaxation in a fixed cell, 7 runs (cell with vacuum): from 10 s (36 atoms, 9 k-points, 3 steps) to 43 s (72 atoms, 12 k-points, 5 steps) on 16 vCPUs (AMD EPYC), summing to 3.3 min.", "r²SCAN relaxation in a fixed cell (24 atoms, 9 k-points, cell with vacuum, 4 steps): 24 s on 4 vCPUs (AMD EPYC).", "r²SCAN single point, 8 runs: from 12 s (12 atoms, 72 k-points) to 53 s (48 atoms, 6 k-points, cell with vacuum) on 4 vCPUs (AMD EPYC), summing to 3.9 min.", "r²SCAN single point, 7 runs (cell with vacuum): from 14 s (48 atoms, 9 k-points) to 46 s (72 atoms, 20 k-points) on 16 vCPUs (AMD EPYC), summing to 3.2 min.", "r²SCAN single point with band energies, 4 runs (cell with vacuum): from 26 s (36 atoms, 16 k-points, bands at 17 k-points) to 71 s (72 atoms, 20 k-points, bands at 16 k-points) on 16 vCPUs (AMD EPYC), summing to 3.9 min.", "r²SCAN single point with band energies, 2 runs (12 atoms, bands at 1 k-point): 8 s (75 k-points) and 9 s (5×5×5 k-mesh) on 4 vCPUs (AMD EPYC).", "HSE06 single point with band energies (12 atoms, 5×5×5 k-mesh, bands at 2 k-points): 29 s on 16 vCPUs (AMD EPYC).", "HSE06 single point, 4 runs (cell with vacuum): from 93 s (24 atoms, 9 k-points) to 46 min (48 atoms, 9 k-points) on 16 vCPUs, summing to 91 min.", "Together these used 31 vCPU-hours.", "These runs were for 4 cuts of its faces together."]}}